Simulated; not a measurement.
{"formula": "MgTi4O8", "space_group": "P1", "property": "infrared spectrum", "method": {"name": "r²SCAN+U (U = 1.4 eV on Ti), from the harmonic vibrations at Γ and the Born charges, with those charges from Berry phases, and with the electronic permittivity in HSE06", "program": "dft", "known_error": "In our tests of r²SCAN on 200 measured infrared and Raman lines of 41 crystals, half of the frequencies were within 1.6% and nine in ten within 7%, soft ones worst, but no intensity was compared with a measurement; none of those tests was on a magnet."}, "notes": ["In our tests HSE06's electronic permittivity was 5% below the measured one in MnO, and 7 to 25% below PBEsol+U's in four oxides.", "By symmetry, the optical modes are 75A, seen in both Raman and infrared spectra.", "Only a few kinds of bond are examined in naming a mode's motion, so it may also stretch others.", "The lines are at their harmonic, transverse frequencies. Stability away from Γ wasn't calculated. Intensities are areas, averaged over directions and for a mole of the formula as it's written. A relative one has the largest as 100. Only the main shares of the kinetic energy are given.", "The remaining notes are on the crystal's structure and ground state.", "r²SCAN+U can choose the wrong magnetic order, or give one to a crystal that really has none.", "A U can give moments to a compound with one d electron that really has none, as it does the metal SrVO₃, and VO₂, whose ions really pair.", "With a U, an order of the d orbitals can distort a crystal far more than it really does."], "caution": "The crystal's structure or ground state is in some doubt; see the notes after the results.", "structure": {"cell": {"a": 6.582, "b": 7.713, "c": 7.759, "alpha": 60.29, "beta": 67.76, "gamma": 72.56}, "sites": [["Mg", "1a", 0, 0, 0], ["Mg", "1a", 0.0014, 0.5041, 0.0028], ["Ti", "1a", 0.0609, 0.3903, 0.6934], ["Ti", "1a", 0.0616, 0.8926, 0.6878], ["Ti", "1a", 0.2577, 0.2881, 0.2953], ["Ti", "1a", 0.2649, 0.7902, 0.2905], ["Ti", "1a", 0.4539, 0.0349, 0.7014], ["Ti", "1a", 0.4573, 0.5322, 0.7046], ["Ti", "1a", 0.839, 0.1258, 0.3359], ["Ti", "1a", 0.8403, 0.6284, 0.3346], ["O", "1a", 0.1029, 0.1394, 0.685], ["O", "1a", 0.1162, 0.6227, 0.689], ["O", "1a", 0.1757, 0.5254, 0.3674], ["O", "1a", 0.1792, 0.0256, 0.3592], ["O", "1a", 0.3259, 0.4077, 0.0231], ["O", "1a", 0.3273, 0.9108, 0.0148], ["O", "1a", 0.3761, 0.8153, 0.7021], ["O", "1a", 0.3773, 0.2959, 0.7036], ["O", "1a", 0.5105, 0.1807, 0.3846], ["O", "1a", 0.5139, 0.6806, 0.3752], ["O", "1a", 0.7572, 0.9847, 0.6502], ["O", "1a", 0.7689, 0.4906, 0.6488], ["O", "1a", 0.9155, 0.3684, 0.308], ["O", "1a", 0.9158, 0.8732, 0.304], ["O", "1a", 0.9298, 0.7692, 0.0027], ["O", "1a", 0.9376, 0.273, 0.9924]], "relaxed_in": "r²SCAN+U (U = 1.4 eV on Ti)", "starting_structure": "a calculated one from the Materials Project"}, "values": {"infrared_active_lines": 75, "strongest_line_cm-1": 430, "its_intensity_km_per_mol": 1523, "total_intensity_km_per_mol": 18217, "highest_polar_longitudinal_frequency_cm-1": 846, "lines": [{"frequency_cm-1": 122, "symmetry": "A", "relative_intensity": 4, "raman_active": true, "kinetic_energy": "Ti 71%, O 26%"}, {"frequency_cm-1": 138, "symmetry": "A", "relative_intensity": 3, "raman_active": true, "kinetic_energy": "Ti 75%, O 19%"}, {"frequency_cm-1": 141, "symmetry": "A", "relative_intensity": 3, "raman_active": true, "kinetic_energy": "Ti 61%, O 26%"}, {"frequency_cm-1": 150, "symmetry": "A", "relative_intensity": 7, "raman_active": true, "kinetic_energy": "Ti 75%, O 23%"}, {"frequency_cm-1": 162, "symmetry": "A", "relative_intensity": 5, "raman_active": true, "kinetic_energy": "O 40%, Ti 36%, Mg 24%"}, {"frequency_cm-1": 166, "symmetry": "A", "relative_intensity": 2, "raman_active": true, "kinetic_energy": "Ti 55%, O 34%"}, {"frequency_cm-1": 167, "symmetry": "A", "relative_intensity": 2, "raman_active": true, "kinetic_energy": "Ti 47%, O 43%"}, {"frequency_cm-1": 172, "symmetry": "A", "relative_intensity": 2, "raman_active": true, "kinetic_energy": "Ti 66%, O 20%"}, {"frequency_cm-1": 189, "symmetry": "A", "relative_intensity": 4, "raman_active": true, "kinetic_energy": "Ti 54%, O 41%"}, {"frequency_cm-1": 194, "symmetry": "A", "relative_intensity": 2, "raman_active": true, "kinetic_energy": "O 50%, Ti 39%"}, {"frequency_cm-1": 197, "symmetry": "A", "relative_intensity": 4, "raman_active": true, "kinetic_energy": "Ti 50%, O 32%, Mg 18%"}, {"frequency_cm-1": 208, "symmetry": "A", "relative_intensity": 0, "raman_active": true, "kinetic_energy": "Ti 53%, O 37%"}, {"frequency_cm-1": 210, "symmetry": "A", "relative_intensity": 16, "raman_active": true, "kinetic_energy": "Ti 60%, O 37%"}, {"frequency_cm-1": 220, "symmetry": "A", "relative_intensity": 7, "raman_active": true, "kinetic_energy": "O 57%, Ti 33%"}, {"frequency_cm-1": 228, "symmetry": "A", "relative_intensity": 3, "raman_active": true, "kinetic_energy": "Ti 56%, O 40%"}, {"frequency_cm-1": 236, "symmetry": "A", "relative_intensity": 27, "raman_active": true, "kinetic_energy": "O 64%, Ti 31%"}, {"frequency_cm-1": 244, "symmetry": "A", "relative_intensity": 26, "raman_active": true, "kinetic_energy": "O 57%, Ti 40%"}, {"frequency_cm-1": 252, "symmetry": "A", "relative_intensity": 2, "raman_active": true, "kinetic_energy": "O 74%, Ti 23%"}, {"frequency_cm-1": 260, "symmetry": "A", "relative_intensity": 5, "raman_active": true, "kinetic_energy": "Ti 48%, O 38%"}, {"frequency_cm-1": 274, "symmetry": "A", "relative_intensity": 17, "raman_active": true, "kinetic_energy": "O 59%, Ti 38%"}, {"frequency_cm-1": 277, "symmetry": "A", "relative_intensity": 16, "raman_active": true, "kinetic_energy": "O 61%, Ti 37%"}, {"frequency_cm-1": 285, "symmetry": "A", "relative_intensity": 10, "raman_active": true, "kinetic_energy": "O 54%, Ti 43%"}, {"frequency_cm-1": 291, "symmetry": "A", "relative_intensity": 22, "raman_active": true, "kinetic_energy": "O 61%, Ti 33%"}, {"frequency_cm-1": 294, "symmetry": "A", "relative_intensity": 12, "raman_active": true, "kinetic_energy": "O 62%, Ti 30%"}, {"frequency_cm-1": 304, "symmetry": "A", "relative_intensity": 32, "raman_active": true, "kinetic_energy": "O 77%, Ti 20%"}, {"frequency_cm-1": 311, "symmetry": "A", "relative_intensity": 9, "raman_active": true, "kinetic_energy": "O 59%, Ti 27%"}, {"frequency_cm-1": 314, "symmetry": "A", "relative_intensity": 30, "raman_active": true, "kinetic_energy": "O 49%, Ti 41%"}, {"frequency_cm-1": 315, "symmetry": "A", "relative_intensity": 75, "raman_active": true, "kinetic_energy": "O 56%, Ti 36%"}, {"frequency_cm-1": 320, "symmetry": "A", "relative_intensity": 1, "raman_active": true, "kinetic_energy": "O 64%, Ti 33%"}, {"frequency_cm-1": 327, "symmetry": "A", "relative_intensity": 6, "raman_active": true, "kinetic_energy": "O 40%, Ti 34%, Mg 26%"}, {"frequency_cm-1": 336, "symmetry": "A", "relative_intensity": 6, "raman_active": true, "kinetic_energy": "O 55%, Ti 38%"}, {"frequency_cm-1": 338, "symmetry": "A", "relative_intensity": 23, "raman_active": true, "kinetic_energy": "O 72%, Ti 21%"}, {"frequency_cm-1": 340, "symmetry": "A", "relative_intensity": 2, "raman_active": true, "kinetic_energy": "O 64%, Ti 32%"}, {"frequency_cm-1": 342, "symmetry": "A", "relative_intensity": 5, "raman_active": true, "kinetic_energy": "O 60%, Ti 38%"}, {"frequency_cm-1": 346, "symmetry": "A", "relative_intensity": 16, "raman_active": true, "kinetic_energy": "O 63%, Ti 26%"}, {"frequency_cm-1": 355, "symmetry": "A", "relative_intensity": 4, "raman_active": true, "kinetic_energy": "O 82%"}, {"frequency_cm-1": 365, "symmetry": "A", "relative_intensity": 7, "raman_active": true, "kinetic_energy": "O 52%, Ti 47%"}, {"frequency_cm-1": 369, "symmetry": "A", "relative_intensity": 27, "raman_active": true, "kinetic_energy": "O 54%, Ti 40%"}, {"frequency_cm-1": 374, "symmetry": "A", "relative_intensity": 9, "raman_active": true, "kinetic_energy": "O 55%, Ti 34%"}, {"frequency_cm-1": 379, "symmetry": "A", "relative_intensity": 19, "raman_active": true, "kinetic_energy": "O 68%, Ti 26%"}, {"frequency_cm-1": 389, "symmetry": "A", "relative_intensity": 21, "raman_active": true, "kinetic_energy": "O 69%, Ti 24%"}, {"frequency_cm-1": 394, "symmetry": "A", "relative_intensity": 4, "raman_active": true, "kinetic_energy": "O 72%, Ti 25%"}, {"frequency_cm-1": 400, "symmetry": "A", "relative_intensity": 4, "raman_active": true, "kinetic_energy": "O 79%"}, {"frequency_cm-1": 407, "symmetry": "A", "relative_intensity": 31, "raman_active": true, "kinetic_energy": "O 77%, Ti 20%", "motion": "stretches Ti–O"}, {"frequency_cm-1": 415, "symmetry": "A", "relative_intensity": 11, "raman_active": true, "kinetic_energy": "O 72%, Ti 18%", "motion": "stretches Ti–O"}, {"frequency_cm-1": 422, "symmetry": "A", "relative_intensity": 67, "raman_active": true, "kinetic_energy": "O 84%", "motion": "stretches Ti–O"}, {"frequency_cm-1": 423, "symmetry": "A", "relative_intensity": 45, "raman_active": true, "kinetic_energy": "O 71%, Mg 17%"}, {"frequency_cm-1": 430, "symmetry": "A", "relative_intensity": 100, "raman_active": true, "kinetic_energy": "O 73%, Ti 24%", "motion": "stretches Ti–O"}, {"frequency_cm-1": 435, "symmetry": "A", "relative_intensity": 3, "raman_active": true, "kinetic_energy": "Ti 52%, O 46%"}, {"frequency_cm-1": 441, "symmetry": "A", "relative_intensity": 70, "raman_active": true, "kinetic_energy": "O 68%, Ti 26%"}, {"frequency_cm-1": 450, "symmetry": "A", "relative_intensity": 4, "raman_active": true, "kinetic_energy": "O 78%, Ti 20%"}, {"frequency_cm-1": 452, "symmetry": "A", "relative_intensity": 0, "raman_active": true, "kinetic_energy": "O 64%, Ti 35%"}, {"frequency_cm-1": 462, "symmetry": "A", "relative_intensity": 6, "raman_active": true, "kinetic_energy": "O 77%, Ti 22%", "motion": "stretches Ti–O"}, {"frequency_cm-1": 472, "symmetry": "A", "relative_intensity": 10, "raman_active": true, "kinetic_energy": "O 79%"}, {"frequency_cm-1": 488, "symmetry": "A", "relative_intensity": 4, "raman_active": true, "kinetic_energy": "O 87%"}, {"frequency_cm-1": 493, "symmetry": "A", "relative_intensity": 11, "raman_active": true, "kinetic_energy": "O 77%, Ti 20%", "motion": "stretches Ti–O"}, {"frequency_cm-1": 509, "symmetry": "A", "relative_intensity": 15, "raman_active": true, "kinetic_energy": "O 44%, Mg 30%, Ti 26%", "motion": "stretches Ti–O"}, {"frequency_cm-1": 513, "symmetry": "A", "relative_intensity": 65, "raman_active": true, "kinetic_energy": "O 52%, Ti 37%", "motion": "stretches Ti–O"}, {"frequency_cm-1": 533, "symmetry": "A", "relative_intensity": 18, "raman_active": true, "kinetic_energy": "O 72%, Mg 16%", "motion": "stretches Ti–O"}, {"frequency_cm-1": 544, "symmetry": "A", "relative_intensity": 2, "raman_active": true, "kinetic_energy": "O 77%"}, {"frequency_cm-1": 548, "symmetry": "A", "relative_intensity": 9, "raman_active": true, "kinetic_energy": "O 78%, Mg 16%", "motion": "stretches Ti–O"}, {"frequency_cm-1": 555, "symmetry": "A", "relative_intensity": 5, "raman_active": true, "kinetic_energy": "O 56%, Mg 30%"}, {"frequency_cm-1": 565, "symmetry": "A", "relative_intensity": 2, "raman_active": true, "kinetic_energy": "O 71%, Mg 19%", "motion": "stretches Ti–O"}, {"frequency_cm-1": 586, "symmetry": "A", "relative_intensity": 6, "raman_active": true, "kinetic_energy": "O 86%"}, {"frequency_cm-1": 591, "symmetry": "A", "relative_intensity": 2, "raman_active": true, "kinetic_energy": "O 84%", "motion": "stretches Ti–O"}, {"frequency_cm-1": 625, "symmetry": "A", "relative_intensity": 9, "raman_active": true, "kinetic_energy": "O 83%", "motion": "stretches Ti–O"}, {"frequency_cm-1": 629, "symmetry": "A", "relative_intensity": 15, "raman_active": true, "kinetic_energy": "O 79%, Mg 18%"}, {"frequency_cm-1": 654, "symmetry": "A", "relative_intensity": 15, "raman_active": true, "kinetic_energy": "O 89%", "motion": "stretches Ti–O"}, {"frequency_cm-1": 660, "symmetry": "A", "relative_intensity": 37, "raman_active": true, "kinetic_energy": "O 87%", "motion": "stretches Ti–O"}, {"frequency_cm-1": 680, "symmetry": "A", "relative_intensity": 32, "raman_active": true, "kinetic_energy": "O 88%", "motion": "stretches Ti–O"}, {"frequency_cm-1": 691, "symmetry": "A", "relative_intensity": 67, "raman_active": true, "kinetic_energy": "O 83%, Ti 16%", "motion": "stretches Ti–O"}, {"frequency_cm-1": 704, "symmetry": "A", "relative_intensity": 3, "raman_active": true, "kinetic_energy": "O 97%", "motion": "stretches Ti–O"}, {"frequency_cm-1": 733, "symmetry": "A", "relative_intensity": 4, "raman_active": true, "kinetic_energy": "O 82%, Ti 18%", "motion": "stretches Ti–O"}, {"frequency_cm-1": 750, "symmetry": "A", "relative_intensity": 7, "raman_active": true, "kinetic_energy": "O 88%", "motion": "stretches Ti–O"}, {"frequency_cm-1": 769, "symmetry": "A", "relative_intensity": 18, "raman_active": true, "kinetic_energy": "O 90%", "motion": "stretches Ti–O"}]}, "ground_state": {"method": "r²SCAN+U", "program": "dft", "energy_above_hull_meV_per_atom": 107, "magnetic_order": "ferrimagnetic", "kind_of_order_is_decided_in_this_method": false}, "notes_on_the_results": {"notes": ["The Born charges, as means over directions and each element's atoms, are 1.91 for Mg, 4.56 for Ti and −2.52 for O. A line's dipole needn't follow from the mean Born charges, since their principal values run from 1.50 to 2.17 for Mg, from 1.58 to 7.54 for Ti and from −5.40 to −0.81 for O.", "The remaining notes are on the crystal's structure and ground state.", "The crystal's relaxation began in space group Cm with 13 atoms in the primitive cell, and didn't keep that symmetry.", "Another structure of this formula, one from the Materials Project in space group P1 too but with its atoms arranged differently, lies 29 meV per atom below the crystal.", "Its opposed Ti moments are equal, as in an antiferromagnet, and it counts as ferrimagnetic only because no symmetry relates their sites.", "Against the structure on which the magnetic orders were first compared, the lowest one's relaxation shifts atoms by up to 0.08 Å."]}, "run_times": {"this_property": ["r²SCAN+U finite-difference Γ-point phonons with their ground state (26 atoms, 80 k-points, spin-polarised): 1.7 h on 16 vCPUs (AMD EPYC).", "r²SCAN+U single point with Berry-phase polarisation, 157 runs (26 atoms, 150 k-points, spin-polarised): 58 s to 2.6 min each on 16 vCPUs, summing to 4.2 h.", "HSE06 single point (26 atoms, 36 k-points, spin-polarised): 18 min on 16 vCPUs (AMD EPYC).", "HSE06 DFPT permittivity and Born charges with their ground state (26 atoms, 36 k-points, further k-points of its own for the field's response, spin-polarised): 18 min on 32 vCPUs (AMD EPYC).", "Together these used 109 vCPU-hours."]}}